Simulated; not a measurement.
{"formula": "ScMg5Pt6", "space_group": "Cmmm", "property": "orbital make-up of the electronic states", "method": {"name": "r²SCAN, with Löwdin's projections of the states", "program": "our DFT code", "known_error": "In our tests on 61 crystals, our DFT code and VASP agreed within 0.05 eV on a centre and 1 point on a share nine times in ten, but another choice of orbitals often changes a share by 10 to 60% of itself, and typically moves a centre by 0.1 eV, or by 0.3 for an early metal's d and 0.7 for a metal's p."}, "notes": ["Our DFT code projects the states on free atoms' orbitals, made orthogonal by Löwdin's method, and our own script averages over energy, so counts and shares are approximate.", "A shell's centre is the mean energy of the middle 80% of its filled states, over all its element's atoms, and its marks are the means around their 10% and 90% points. Its count includes its share of the bonds, so a formally empty shell has one too.", "Energies are from the Fermi level, and states are counted down to −12 eV, or −17 for Sc 3d. A shell may have gaps between its marks, so its centre is a mean and needn't be a level. Weight in a distant band can pull a mark far out, and the centre too.", "Densities of states are of both spins, and are converged to about 5%, except beside narrow peaks and in dips. Those at the Fermi level are averaged over about 0.1 eV, so beside a steep edge they take in its tail.", "The d shell of Sc is wide enough to take in part of the neighbours' states, so its weight in the filled states and at the Fermi level can be too high.", "These states are calculated without spin–orbit coupling, which would split Pt 5d."], "caution": "Some of these results are doubtful; see the notes after them.", "values": {"filled_shells": {"Sc 3d": {"electrons_per_atom": 1.9, "centre_eV": -3.3, "lower_mark_eV": -5.4, "upper_mark_eV": -0.6}, "Pt 5d": {"electrons_per_atom": 9.3, "centre_eV": -3.54, "lower_mark_eV": -5.1, "upper_mark_eV": -2.1}}, "states_at_the_fermi_level_per_eV_per_atom": 0.23, "mean_states_per_eV_per_atom_in_ranges_from_the_fermi_level": {"−1.5 to 0 eV": 0.27, "−0.3 to 0 eV": 0.23, "0 to 0.3 eV": 0.22, "0 to 1.5 eV": 0.36}, "shares_at_the_fermi_level_percent": {"Pt 5d": 22, "Sc 3d": 15, "the rest": 63}, "states_at_the_fermi_level_per_eV_per_atom_of_its_element": {"Sc 3d": 0.41, "Pt 5d": 0.1}}, "structure": {"cell": {"a": 4.238, "b": 12.709, "c": 7.043}, "sites": [["Sc", "2a", 0, 0, 0], ["Mg", "2d", 0, 0, 0.5], ["Mg", "4i", 0, 0.3297, 0], ["Mg", "4j", 0, 0.3345, 0.5], ["Pt", "4l", 0, 0.5, 0.2491], ["Pt", "8n", 0, 0.1672, 0.2523]], "relaxed_in": "r²SCAN", "starting_structure": "a calculated one from the Alexandria database"}, "ground_state": {"method": "r²SCAN", "program": "our DFT code", "energy_above_hull_meV_per_atom": 0, "magnetic_order": "none"}, "notes_on_the_results": {"notes": ["Within 1.5 eV of the Fermi level the density of states, per eV and atom and averaged over about 0.1 eV, is highest (0.47) at +0.65 eV. Within 1.5 eV of the Fermi level it is lowest (0.22) at +0.20 eV.", "The rest of the states lies in shells that aren't named, such as most elements' outer s, or in no orbital, as between the atoms. At the Fermi level it is so large that the named shells are a poor description. Most metals' empty p shells aren't projected on, so their neighbours' counts and shares take in part of that weight."]}, "run_times": {"this_property": ["Our DFT code, r²SCAN single point with density of states (12 atoms, 405 k-points, 2,560-point k-mesh for the density of states): 42 s on 16 vCPUs (AMD EPYC)."]}}